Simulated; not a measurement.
{"formula": "AgAlO2", "space_group": "P6_3/mmc", "property": "point defect", "of": {"defect": "O vacancy"}, "method": {"name": "r²SCAN supercell at one k-point, searched from several starting structures in PBEsol, corrected for its size, and set against HSE06's band edges", "program": "VASP 6.6.1, with our DFT code for the band edges and the permittivity, and pydefect 0.10.1 for the correction", "known_error": "Seven anion vacancies' levels were 0.6 eV from measured ones on average; formation energies were 0.5 eV off for Schottky and Frenkel pairs, nearly all in halides, and a like calculation of neutral oxygen vacancies was 0.8 eV off."}, "notes": ["Charges from +2 to 0 were calculated, in a supercell of 96 atoms whose images lie 10.0 Å apart. There, at one mean-value k-point, away from Γ, VASP relaxed seven defect structures with PBEsol, and then, with r²SCAN, the best at each charge that the defect held. A relaxation stops, often at its first step in the second functional, once it is predicted to gain under 4 meV more in the first or 8 meV in the second, and that gain is counted. One that runs out of steps may have up to 50 meV left. The size correction (after Kumagai and Oba) uses a static permittivity of 8.1 to 11.0 by axis.", "The remaining notes are on the crystal's structure and ground state.", "r²SCAN puts Cu's and Ag's filled d levels too high, so such a compound's gap is typically 0.8 to 1.5 eV too narrow, and can close."], "caution": "Some of these results are doubtful; see the notes after them.", "values": {"host_band_gap_eV": 2.84, "stable_charges": [2, 1, 0], "further_charges_may_be_stable": true, "transition_levels": [{"charges": "+2/+1", "above_valence_band_eV": 1.22, "below_conduction_band_eV": 1.63}, {"charges": "+1/0", "above_valence_band_eV": 1.68, "below_conduction_band_eV": 1.16}], "formation_energy_with_fermi_level_at_valence_band_top_eV": {"+2": 1.26, "+1": 2.48, "0": 4.16}, "formation_energy_with_fermi_level_in_mid_gap_eV": 3.9, "growth_for_these_energies": {"chemical_potentials_from_elements_at_0_K_eV": {"O": -0.91}, "in_equilibrium_with": ["elemental Ag", "solid Al₂O₃ from the Materials Project"]}, "unpaired_electrons": {"+2": 0, "+1": 1, "0": 0}, "capture_of_a_carrier": {"charge_before": 2, "captures": "electron", "zero_phonon_line_eV": 1.63, "relaxation_energy_eV": 0.37, "mean_phonon_energy_meV": 60, "huang_rhys_factor": 6.1, "classical_barrier_to_nonradiative_capture_eV": 1.08, "emission_peak_if_radiative_eV": 1.26, "emission_width_at_300_K_eV": 0.39}}, "structure": {"cell": {"a": 2.88, "c": 12.26}, "sites": [["Ag", "2c", "1/3", "2/3", 0.25], ["Al", "2a", 0, 0, 0], ["O", "4f", "1/3", "2/3", 0.0779]], "relaxed_in": "r²SCAN", "starting_structure": "a measured one from the Crystallography Open Database"}, "ground_state": {"method": "r²SCAN", "program": "our DFT code", "energy_above_hull_meV_per_atom": 0, "magnetic_order": "none"}, "notes_on_the_results": {"notes": ["Aligned by the mean electrostatic potential, HSE06's valence-band top lies 0.72 eV below r²SCAN's, and its conduction-band bottom 0.23 eV above r²SCAN's, whose gap is 1.90 eV with the supercell's settings. Unless it is said below, a deep level stays put while those edges move, so its depth changes by that edge's shift.", "At a charge of +2, its 3 nearest Al (at first 1.92 Å away) move about 0.25 Å outwards, and its nearest Ag (at first 2.11 Å away) moves about 0.05 Å inwards. At a charge of +1, with one unpaired electron, its 3 nearest Al (at first 1.92 Å away) move about 0.15 Å outwards, and its nearest Ag (at first 2.11 Å away) moves about 0.2 Å inwards. At a charge of 0, its 3 nearest Al (at first 1.92 Å away) move about 0.1 Å outwards, and its nearest Ag (at first 2.11 Å away) moves about 0.6 Å inwards.", "By these energies the crystal can't form from O₂ at 1000 K and 1 bar (−1.10 eV for O), so the growth that needs the least of that gas is taken, whether or not it is the best.", "At a charge of +2 the defect can capture an electron from the conduction-band bottom, which frees 1.63 eV. The atoms then move, by 2.0 amu^½ Å in mass-weighted distance, and give 0.37 eV to phonons, so the emission peaks at 1.26 eV. Of that relaxation, 0.14 eV is the correction for the cell's size, mostly for the ions' polarisation beyond it. The motion and its forces are only those within the cell. By the forces that set off that motion, the phonons' mean energy is 60 meV, and so the Huang–Rhys factor is 6.1. That makes the band 0.35 eV wide at half its height in the cold, and 0.39 eV at 300 K. The two states' parabolas cross 1.1 eV up, which is the classical barrier to capture without light. Any error in HSE06's gap passes into these energies. Stiff modes rule the phonons' mean energy, so the Huang–Rhys factor is a lower bound. In our tests in GaN, this method's emission peaks were 0.15 to 0.9 eV too low.", "No run was made at a negative charge, since the search stops where PBEsol shows no level of the defect's own for more electrons, so such a state isn't ruled out.", "HSE06 often makes so wide a gap too narrow, by a few tenths of an eV or, in the widest, by over 2 eV, so levels may lie further from one edge or both than is given, and one just inside the true gap may be missed. The edges' error also passes into the formation energies of charged states, and of those with a shallow or localised carrier."]}, "run_times": {"this_property": ["Our DFT code, r²SCAN single point (8 atoms, 128 k-points): 5 s on 4 vCPUs (AMD EPYC).", "Our DFT code, HSE06 single point with band energies (8 atoms, 128 k-points, bands at 2 k-points): 14 s on 16 vCPUs (AMD EPYC).", "Our DFT code, r²SCAN single point with band energies (8 atoms, 300 k-points, bands at 4 k-points): 5 s on 4 vCPUs (AMD EPYC).", "Our DFT code, r²SCAN DFPT Γ-point phonons, permittivity and Born charges with their ground state (8 atoms, 300 k-points, further k-points of its own for the field's response): 13 s on 16 vCPUs (AMD EPYC).", "pydefect, finite-size charge corrections, 8 runs: 2 to 3 s each on 4 vCPUs, summing to 21 s.", "Its runs, timed or not, include those on the perfect crystal, and any on an element, but not those behind its hull of competing phases."]}}